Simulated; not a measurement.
{"formula": "SrAg2Se2", "space_group": "I4/mmm", "property": "effective masses", "method": {"name": "r²SCAN without spin–orbit coupling or phonons, as the bare bands' conductivity masses, averaged over each edge's carriers at 300 K", "program": "The DFT code and BoltzTraP2 26.3.1", "known_error": "In our tests against HSE06 with spin–orbit coupling, r²SCAN's mean masses were 8% off for the electrons of 12 semiconductors and 13% off for the holes of nine, which were mostly too light."}, "notes": ["A carrier's mass is the harmonic mean over directions.", "The distance to the next band is the least at one k-point, among the states within 0.1 eV of the edge.", "Coordinates of k are in the reciprocal axes of the conventional cell.", "The remaining notes are on the crystal's structure and ground state.", "r²SCAN puts Cu's and Ag's filled d levels too high, so such a compound's gap is typically 0.6 to 1.1 eV too narrow, and can close."], "caution": "The crystal's structure or ground state is in some doubt; see the notes after the results.", "structure": {"cell": {"a": 4.061, "c": 14.306}, "sites": [["Ag", "4d", 0, 0.5, 0.25], ["Sr", "2a", 0, 0, 0], ["Se", "4e", 0, 0, 0.3837]], "relaxed_in": "r²SCAN", "starting_structure": "a calculated one from the Alexandria database"}, "values": {"electron_mass_mₑ": 0.15, "electron_masses_by_direction_mₑ": {"in the ab plane": 0.18, "along c": 0.11}, "electron_density_of_states_mass_mₑ": 0.15, "effective_density_of_conduction_states_at_300_K_per_cm3": 1.4e+18, "conduction_bottom_at": "Γ", "distance_to_the_next_conduction_band_eV": 1.23, "hole_mass_mₑ": 1.0, "hole_masses_by_direction_mₑ": {"in the ab plane": 1.2, "along c": 0.81}, "hole_density_of_states_mass_mₑ": 3.3, "effective_density_of_valence_states_at_300_K_per_cm3": 1.5e+20, "valence_top_at": "near k = (0.33, 0, 1)", "distance_to_the_next_valence_band_eV": 0.1}, "ground_state": {"method": "r²SCAN", "program": "dft", "energy_above_hull_meV_per_atom": 75, "magnetic_order": "none"}, "notes_on_the_results": {"notes": ["The remaining notes are on the crystal's structure and ground state.", "Another structure of this formula, one from OQMD in space group P-3m1, lies 74 meV per atom below the crystal."]}, "run_times": {"this_property": ["r²SCAN single point with band energies, 7 runs (5 atoms, 243 k-points): from 10 s (bands at 1 k-point) to 31 s (bands at 320 k-points) on 4 vCPUs (Intel Xeon), summing to 2.3 min.", "BoltzTraP2, band interpolation and Boltzmann transport (5 atoms, 4 bands, 709 irreducible k-points): 22 s on 4 vCPUs (Intel Xeon).", "Together these used 11 vCPU-minutes."]}}